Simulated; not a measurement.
{"formula": "WTe2", "space_group": "Pmn2_1", "property": "the optical frequencies, with the atoms that move in each", "method": {"name": "lattice dynamics at Γ, starting from the crystal as relaxed in rVV10", "program": "VASP 6.6.1", "run_in": "rVV10", "as_run": ["VASP calculated the vibrations at Γ from displacements in rVV10, for the relaxed crystal."], "in_general": "The harmonic frequencies at the zone centre of the primitive cell are calculated in the ground state's own method and magnetic order, for a metal or an insulator. They leave out the longitudinal shift, anharmonicity and the rest of the zone, so they can't show that a crystal is stable. Against 15 or more crystals' measurements, r²SCAN's and HSE06's highest frequency was typically 2 or 3% off, more if soft. Our DFT code gives the force constants, or VASP the forces on displaced atoms, from which our own scripts take them. The scripts impose the crystal's symmetry and the acoustic sum rule, and find the modes."}, "notes": ["VASP calculated the vibrations at Γ from displacements in rVV10, for the relaxed crystal."], "caution": "Some of these results are doubtful; see the notes after them.", "values": {"lowest_optical_vibration_at_Γ_in_cm⁻¹": 5, "highest_vibration_at_Γ_without_the_longitudinal_shift_in_cm⁻¹": 222}, "structure": {"cell": {"a": 3.568, "b": 6.374, "c": 14.376}, "sites": [["W", "2a", 0, 0.0566, 0], ["W", "2a", 0, 0.5904, 0.4841], ["Te", "2a", 0, 0.1923, 0.389], ["Te", "2a", 0, 0.3127, 0.8443], ["Te", "2a", 0, 0.6583, 0.095], ["Te", "2a", 0, 0.8455, 0.6398]], "relaxed_in": "rVV10", "starting_structure": "a calculated one from the Materials Project"}, "notes_on_the_results": {"notes": ["Optical vibrations at Γ in cm⁻¹, each with the element that has the largest share of its kinetic energy: 5 (57% Te), 22 (57% Te), 30 (54% Te), 75 (83% Te), 82 (63% Te), 83 (63% Te), 83 (85% Te), 104 (100% Te), 104 (98% Te), 107 (92% Te), 108 (91% Te), 108 (83% Te), 112 (81% Te), 116 (94% Te), 123 (91% Te), 124 (80% Te), 125 (92% Te), 127 (87% Te), 128 (77% Te), 142 (50% Te), 143 (51% Te), 148 (87% Te), 151 (62% W), 152 (63% W), 152 (84% Te), 159 (63% Te), 161 (65% Te), 195 (80% W), 196 (81% W), 199 (60% W), 200 (60% W), 221 (50% W), 222 (51% Te).", "The lowest frequency is too near zero to tell whether the crystal would distort, since for such a vibration a real one under 20 cm⁻¹ can't be told from an imaginary one.", "Each element's frequency in cm⁻¹, if one of its atoms moved in every primitive cell, all in step, with the other atoms held, as a root mean square over sites and directions: W 147 and Te 124. That leaves out the forces between an atom and its own copies, the nearest 3.6 Å away, so an atom that moved alone could be far faster. The root mean square of all the frequencies at Γ, with the three acoustic ones as zero, is 132 cm⁻¹."], "on_the_method": {"caveats": ["The lowest frequency is too near zero to tell whether the crystal would distort, since for such a vibration a real one under 20 cm⁻¹ can't be told from an imaginary one."]}}, "run_times": {"this_calculation": ["VASP, rVV10 forces in one displaced cell for Γ phonons, 24 runs (12 atoms, 294 k-points): 4.3 to 13 min each on 16 vCPUs, summing to 3.2 h."]}}